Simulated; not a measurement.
{"formula": "KAgZrSeS2", "space_group": "P2_1/m", "property": "electric field gradients and quadrupole couplings", "method": {"name": "r²SCAN", "program": "dft", "known_error": "In our tests on 74 crystals, 83 quadrupole couplings of various elements lay typically 10% from the measured ones, and within 25% four times in five, though small ones can be far off."}, "notes": ["The gradients are for atoms at rest. Vzz is the tensor's principal value of largest size. A coupling is the size of eQVzz/h, for the isotope's tabulated quadrupole moment Q (Stone, IAEA, INDC(NDS)-0833, 2021). A site's number counts its element's sites in the structure's order.", "The remaining notes are on the crystal's structure and ground state.", "r²SCAN puts Cu's and Ag's filled d levels too high, so such a compound's gap is typically 0.6 to 1.1 eV too narrow, and can close."], "caution": "Some of these results are doubtful; see the notes after them.", "values": {"sites": {"K": {"Vzz_1e21_V_per_m2": -0.79, "asymmetry": 0.8, "Vzz_axis": "at 41° to its shortest bond (to S)", "isotope": "39K", "quadrupole_coupling_size_MHz": 1.15, "highest_NQR_line_MHz": 0.636}, "Ag": {"Vzz_1e21_V_per_m2": -1.15, "asymmetry": 0.33}, "Zr": {"Vzz_1e21_V_per_m2": 3.96, "asymmetry": 0.97, "isotope": "91Zr", "quadrupole_coupling_size_MHz": 16.9, "highest_NQR_line_MHz": 4.48}, "Se": {"Vzz_1e21_V_per_m2": 16.2, "asymmetry": 0.22}, "S1": {"Vzz_1e21_V_per_m2": 4.37, "asymmetry": 0.57, "isotope": "33S", "quadrupole_coupling_size_MHz": 7.33, "highest_NQR_line_MHz": 3.86}, "S2": {"Vzz_1e21_V_per_m2": -1.7, "asymmetry": 0.97, "isotope": "33S", "quadrupole_coupling_size_MHz": 2.85, "highest_NQR_line_MHz": 1.63}}}, "structure": {"cell": {"a": 8.313, "b": 3.88, "c": 9.579, "beta": 108.85}, "sites": [["K", "2e", 0.2264, 0.25, 0.2522], ["Ag", "2e", 0.0742, 0.25, 0.6056], ["Zr", "2e", 0.6814, 0.25, 0.1544], ["Se", "2e", 0.7272, 0.25, 0.4424], ["S", "2e", 0.1224, 0.25, 0.8756], ["S", "2e", 0.5398, 0.25, 0.8666]], "relaxed_in": "r²SCAN", "starting_structure": "a calculated one from the Open Quantum Materials Database"}, "ground_state": {"method": "r²SCAN", "program": "dft", "energy_above_hull_meV_per_atom": 0, "magnetic_order": "none"}, "notes_on_the_results": {"notes": ["Where the asymmetry is near 1, Vzz's sign and axis say little."]}, "run_times": {"this_property": ["r²SCAN single point with electric field gradients (12 atoms, 140 k-points): 53 s on 4 vCPUs (Intel Xeon)."]}}